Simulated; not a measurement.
{"formula": "CsZn2HP2O8", "space_group": "Cmce", "property": "surface energy and band edges", "of": {"face": "(1 1 1)", "terminations": ["half a plane of Cs, with 2 O at 0.44 Å beneath it as cut", "half a plane of Cs, with 2 O at 0.44 Å beneath it as cut"]}, "method": {"name": "r²SCAN on a slab, with HSE06 for the band edges that are marked so", "program": "dft", "known_error": "In our tests on ten faces, ionisation energies were on average 0.4 eV off in HSE06 and 0.8 in r²SCAN, and up to 1.1 and 1.7 too low (MgO), and seven faces' affinities 0.3 and 0.4 eV off on average, and up to 0.9 and 1.2; the surface energy is untested."}, "notes": ["The band edges are the crystal's own, and leave out the face's states in the gap, which either side may hold.", "The cut leaves half of one plane on each side, and a face that ends in a whole plane can have very different values.", "The slab's two sides end in the same planes, but their atoms may lie differently, so its energy and stress are their means, and any pair of numbers has one for each.", "The slab is bare and stoichiometric. A learned potential (PET-OMat) chose its cut and starting positions, from which r²SCAN relaxed it, with its middle held. A reconstruction may have been missed.", "The remaining notes are on the crystal's structure and ground state.", "The gap in r²SCAN is typically 20 to 30% too narrow, by our tests."], "caution": "Some of these results are doubtful; see the notes after them.", "values": {"mean_surface_energy_J_per_m2": 0.48, "ionisation_energy_eV": [6.5, 6.56], "electron_affinity_eV": [1.79, 1.84], "ionisation_energy_hse06_eV": [7.42, 7.47], "electron_affinity_hse06_eV": [1.39, 1.43], "empty_surface_states_below_conduction_bottom_eV": 0.11, "mean_tensile_surface_stress_averaged_over_directions_N_per_m": 0.0, "outer_atoms_move_out_from_slab_middle_A": [{"Cs": -0.32}, {"Cs": -0.12}]}, "structure": {"cell": {"a": 6.572, "b": 15.94, "c": 7.806}, "sites": [["Cs", "4a", 0, 0, 0], ["Zn", "8e", 0.25, 0.2325, 0.25], ["H", "4b", 0.5, 0, 0], ["P", "8f", 0, 0.1426, 0.5416], ["O", "8f", 0, 0.0522, 0.611], ["O", "8f", 0, 0.203, 0.7016], ["O", "16g", 0.1946, 0.1585, 0.4397]], "relaxed_in": "r²SCAN", "starting_structure": "a calculated one from the Materials Project", "slab": {"atoms": 140, "thickness_A": 24.0, "surface_cell": {"a": 8.62, "b": 10.2, "gamma": 104.2}}}, "ground_state": {"method": "r²SCAN", "program": "dft", "energy_above_hull_meV_per_atom": 0, "magnetic_order": "none"}, "notes_on_the_results": {"notes": ["Relaxing moves O atoms by up to 1.4 Å, so the values are of a face that has rearranged, and may no longer end as it was cut.", "The cut breaks 7.0 Cs–O (3.15 to 3.26 Å) and 4.7 Zn–O (1.93 to 1.97 Å) bonds per nm², besides 4.7 Cs–O (3.50 Å) contacts, for the two new faces together."]}, "run_times": {"this_property": ["The learned potential PET-OMat, first guess at the structure, which DFT may not use (28 atoms): 8 s on 4 vCPUs (Intel Xeon).", "The learned potential PET-OMat, screening and relaxations of candidate slabs, 4 runs: from 2.7 min (at most 128 atoms, 1 face) to 22 min (at most 128 atoms, 12 faces) on 16 vCPUs (AMD EPYC), summing to 38 min.", "r²SCAN relaxation in a fixed cell, 6 runs (cell with vacuum): from 40 s (56 atoms, 6 k-points, 8 steps) to 2.8 min (140 atoms, 4 k-points, 8 steps) on 16 vCPUs (AMD EPYC), summing to 7.7 min.", "r²SCAN single point, 10 runs (cell with vacuum): from 14 s (56 atoms, 4 k-points) to 1.7 min (140 atoms, 6 k-points) on 16 vCPUs (AMD EPYC), summing to 7.0 min.", "r²SCAN single point, 3 runs (28 atoms): from 12 s (48 k-points) to 21 s (36 k-points) on 4 vCPUs (AMD EPYC), summing to 47 s.", "r²SCAN single point with band energies, 3 runs (cell with vacuum): from 79 s (84 atoms, 9 k-points, bands at 16 k-points) to 3.5 min (140 atoms, 6 k-points, bands at 17 k-points) on 16 vCPUs (AMD EPYC), summing to 7.0 min.", "r²SCAN single point with band energies, 2 runs (28 atoms, bands at 1 k-point): 13 s (3×3×3 k-mesh) and 16 s (36 k-points) on 4 vCPUs (AMD EPYC).", "HSE06 single point with band energies (28 atoms, 3×3×3 k-mesh, bands at 1 k-point): 21 s on 16 vCPUs (AMD EPYC).", "HSE06 single point, 3 runs (4 k-points, cell with vacuum): from 50 s (56 atoms) to 1.9 min (84 atoms) on 16 vCPUs (AMD EPYC), summing to 3.9 min.", "Together these used 17 vCPU-hours.", "These runs were for 3 cuts of its faces together."]}}